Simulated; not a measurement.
{"formula": "RhIr5B4", "space_group": "C2/m", "property": "Bader charges", "method": {"name": "r²SCAN, with Bader's analysis of the density", "program": "our DFT code", "known_error": "In our tests on over 100 crystals, our DFT code's and VASP's mean charges of an element differed by 0.01 e in the median, and by about 0.3 e at most, in perchlorates, where our DFT code's match a calculation with all the electrons."}, "notes": ["Sites are numbered by element in the order of the structure's list, and are given only where an element's atoms differ by 0.05 e or more.", "A Bader charge is not an oxidation state: in a salt it's usually smaller, and in an alloy it also counts how the atoms share the space.", "Our own script averages the atoms' charges, and gives any maximum of the density on a bond between two like atoms of a non-metal or metalloid to those atoms.", "Electrons between the atoms, as in an electride, count as an atom's unless the density has a maximum there.", "The values leave out spin–orbit coupling."], "structure": {"cell": {"a": 15.509, "b": 2.828, "c": 5.708, "beta": 111.32}, "sites": [["Rh", "2a", 0, 0, 0], ["Ir", "2c", 0, 0, 0.5], ["Ir", "4i", 0.3287, 0, 0.3323], ["Ir", "4i", 0.3292, 0, 0.8274], ["B", "4i", 0.1261, 0, 0.8758], ["B", "4i", 0.4324, 0, 0.683]], "relaxed_in": "r²SCAN", "starting_structure": "a calculated one from the Alexandria database"}, "values": {"mean_charges_e": {"Rh": 0.04, "Ir": -0.25, "B": 0.3}, "charges_of_unlike_sites_e": {"Ir1": -0.16, "Ir2": -0.26, "Ir3": -0.29}, "mean_basin_volumes_Å3": {"Rh": 13.1, "Ir": 15.8, "B": 6.1}}, "ground_state": {"method": "r²SCAN", "program": "our DFT code", "energy_above_hull_meV_per_atom": 6, "magnetic_order": "none"}, "run_times": {"this_property": ["Our DFT code, r²SCAN single point with Bader charges (10 atoms, 784 k-points): 21 s on 16 vCPUs (AMD EPYC)."]}}